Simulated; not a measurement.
{"formula": "ZnCr2(SeO3)4", "space_group": "Pc", "property": "effective masses", "method": {"name": "r²SCAN+U without spin–orbit coupling or phonons, as the bare bands' conductivity masses, averaged over each edge's carriers at 300 K", "program": "The DFT code and BoltzTraP2 26.3.1"}, "notes": ["A carrier's mass is the harmonic mean over directions.", "The distance to the next band is the least at one k-point, among the states within 0.1 eV of the edge.", "A density-of-states mass is that of one band with both spins which would hold as many carriers.", "The moments are held in their order, which a real crystal may have lost at 300 K. Another order, even of nearly the same energy, can halve or double a heavy mass.", "Values are capped at 50 mₑ. A heavier mass is only rough, and the interpolation's noise can make it far too light.", "These masses can depend strongly on the U, and with the same U two codes differed by a quarter in one of our tests. Real carriers in such a crystal may hop as small polarons, which are left out.", "Coordinates of k are in the reciprocal axes of the conventional cell.", "The remaining notes are on the crystal's structure and ground state.", "In our tests on oxides, the gap in r²SCAN with a U missed measured ones by 0.5 eV on average, and was about as often too wide as too narrow.", "r²SCAN+U can choose the wrong magnetic order, or give one to a crystal that really has none."], "caution": "Some of these results are doubtful; see the notes after them.", "values": {"electron_mass_mₑ": 1.5, "electron_masses_by_direction_mₑ": {"at 9° from [10−1]": 1.1, "along b": 1.6, "at 8° from [101]": 2.6}, "electron_density_of_states_mass_mₑ": 0.88, "effective_density_of_conduction_states_at_300_K_per_cm3": 2.1e+19, "conduction_bottom_at": "Γ", "distance_to_the_next_conduction_band_of_its_spin_eV": 0.11, "distance_to_the_conduction_bottom_of_the_other_spin_eV": 0.79, "hole_mass_mₑ": 7.1, "hole_masses_by_direction_mₑ": {"along b": 3.9, "normal to the ab plane": 6.8, "along a": "over 50"}, "hole_density_of_states_mass_mₑ": 4.8, "effective_density_of_valence_states_at_300_K_per_cm3": 2.7e+20, "valence_top_at": "zone-boundary point k = (0, 0.5, 0)", "distance_to_the_next_valence_band_of_its_spin_eV": 0.0, "distance_to_the_valence_top_of_the_other_spin_eV": 0.73}, "structure": {"cell": {"a": 8.104, "b": 7.965, "c": 7.993, "beta": 91.87}, "sites": [["Zn", "2a", -0.005, 0.1027, 0.007], ["Cr", "2a", 0.1569, 0.2539, 0.4155], ["Cr", "2a", 0.6534, 0.2411, 0.9106], ["Se", "2a", 0.3415, 0.0744, 0.1124], ["Se", "2a", 0.4764, 0.4391, 0.5823], ["Se", "2a", 0.7396, 0.1814, 0.3337], ["Se", "2a", 0.9771, 0.4097, 0.7187], ["O", "2a", 0.0604, 0.4772, 0.3791], ["O", "2a", 0.1436, 0.2996, 0.6562], ["O", "2a", 0.171, 0.1926, 0.1733], ["O", "2a", 0.2208, 0.0157, 0.4549], ["O", "2a", 0.3855, 0.3295, 0.4176], ["O", "2a", 0.4339, 0.2252, 0.0039], ["O", "2a", 0.5787, 0.2761, 0.6779], ["O", "2a", 0.6355, 0.0051, 0.3633], ["O", "2a", 0.6408, 0.4763, 0.9781], ["O", "2a", 0.788, 0.1701, 0.1234], ["O", "2a", 0.8887, 0.251, 0.8357], ["O", "2a", 0.9326, 0.1315, 0.4202]], "relaxed_in": "r²SCAN+U (U = 1 eV on Cr)", "starting_structure": "a guess, made by putting other elements into another crystal's structure, and relaxing or resizing it with learned potentials"}, "ground_state": {"method": "r²SCAN+U", "program": "dft", "energy_above_hull_meV_per_atom": 0, "magnetic_order": "ferromagnetic", "kind_of_order_is_decided_in_this_method": false}, "notes_on_the_results": {"notes": ["Holes, whose edge lies at the zone-boundary point k = (0, 0.5, 0): 3.93 mₑ along b, 6.82 normal to the ab plane and 53 along a, with a harmonic mean of 7.14. Their density-of-states mass, that of one band with both spins which would hold as many carriers as all their valleys do, is 4.83 mₑ. At the edge's own wavevector, the next band of its spin lies 0.15 eV lower. Among the states within 0.1 eV of the edge, that vertical distance falls to zero. The other spin's edge lies about 0.73 eV lower.", "The remaining notes are on the crystal's structure and ground state.", "The magnetic order is undecided, since the lowest states are too close to rank with confidence.", "The gap depends on the order: in r²SCAN+U and on the same k-points, another state, with opposed spins and no net moment, has a gap that is 0.23 eV wider."], "on_the_method": {"known_error": "We have no test on magnets or on bands as narrow as its holes', whose masses depend strongly on the functional and the U, and whose real carriers often hop as small polarons."}}, "run_times": {"this_property": ["r²SCAN+U single point with band energies, 5 runs (38 atoms, 96 k-points, spin-polarised): from 1.7 min (bands at 40 k-points) to 7.3 min (bands at 320 k-points) on 16 vCPUs, summing to 26 min.", "BoltzTraP2, band interpolation and Boltzmann transport (38 atoms, 10 bands, 416 irreducible k-points): 4 s on 4 vCPUs (Intel Xeon).", "Together these used 7.1 vCPU-hours."]}}